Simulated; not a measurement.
{"formula": "Ba2Cu(PO4)2", "space_group": "C2/m", "property": "relaxed structure and formation energy", "method": {"name": "r²SCAN", "program": "dft", "known_error": "On oxides and halides in our tests, it missed measured formation enthalpies by 0.07 eV per atom and volumes by 1% on average. Its competing phases and elements may have used one too. Put on one zero, their energies agreed within 0.13 meV per atom in nine of ten, but about one magnetic run in fifty ended in another state."}, "notes": ["The hull is built from a list of measured and predicted phases of these elements, in the same method. Most of those were relaxed by a learned potential and then loosely by DFT, which in a few left the potential's cell as it was.", "In our tests the cohesive energies of 22 transition metals missed by 0.4 eV per atom on average, and a compound carries its elements' errors in proportion.", "A label such as O1 counts that element's sites, in the structure's order.", "The formation energy is relative to bcc Ba, fcc Cu, black P (measured enthalpies usually start from red P or else from white P, which lies higher) and O₂ molecules.", "Our list of phases has no other structure of this formula, so none was compared.", "Its gap is called direct or indirect in the zone of the magnetic cell, which is twice as large as the crystal's primitive cell and folds its bands.", "r²SCAN can choose the wrong magnetic order, or give one to a crystal that really has none."], "caution": "Some of these results are doubtful; see the notes after them.", "values": {"formation_energy_eV_per_atom": -2.682, "energy_above_hull_meV_per_atom": 0, "cohesive_energy_eV_per_atom": 5.56, "band_gap_eV": 1.89, "gap_is_direct": false, "least_direct_gap_eV": 1.93, "density_g_per_cm3": 4.21, "volume_Å3_per_atom": 16.02, "magnetic_order": "antiferromagnetic", "kind_of_order_is_decided_in_this_method": true, "net_moment_μB_per_formula_unit": 0.0, "dimensions_of_bonding": 3, "is_polar": false, "nearest_neighbours_Å": {"P–O": 1.52, "Cu–O": 1.94, "Ba–O": 2.63}, "neighbours": {"Ba": "9 O at 2.63 to 2.99 Å", "Cu": "4 O at 1.94 Å [CuO₄ square, angles 85 to 95°]", "P": "4 O (1 at 1.52, 1 at 1.54 and 2 at 1.56 Å)", "O1": "1 P at 1.54 Å and 3 Ba (2 at 2.78 and 1 at 2.99 Å)", "O2": "1 P at 1.52 Å and 2 Ba at 2.63 and 2.73 Å", "O3": "1 P at 1.56 Å, 1 Cu at 1.94 Å (P–O–Cu 128°) and 2 Ba at 2.88 and 2.93 Å"}, "shortest_distances_of_other_pairs_Å": {"Ba–Cu": 3.94}, "lowest_mixture_of_other_formulas": [{"formula": "Ba2P2O7", "space_group": "Pnma", "share_of_atoms": 0.846, "formation_energy_eV_per_atom": -3.018, "structure_is_from": "the Materials Project"}, {"formula": "CuO", "space_group": "C2/c", "share_of_atoms": 0.154, "formation_energy_eV_per_atom": -0.771, "structure_is_from": "the Materials Project"}], "energy_above_that_mixture_meV_per_atom": -9}, "structure": {"cell": {"a": 12.2, "b": 5.142, "c": 6.896, "beta": 105.62}, "sites": [["Ba", "4i", 0.3262, 0, 0.2855], ["Cu", "2a", 0, 0, 0], ["P", "4i", 0.3673, 0, 0.7987], ["O", "4i", 0.2456, 0, 0.6581], ["O", "4i", 0.4539, 0, 0.6769], ["O", "8j", 0.1215, 0.2561, 0.0622]], "relaxed_in": "r²SCAN", "before_relaxation": {"source": "a calculated one from the Open Quantum Materials Database", "space_group": "P-1", "cell": {"a": 5.08, "b": 6.262, "c": 6.905, "alpha": 74.84, "beta": 88.06, "gamma": 70.22}, "sites": [["Ba", "2i", 0.306, 0.3433, 0.2911], ["Cu", "1a", 0, 0, 0], ["P", "2i", 0.3541, 0.2699, 0.7934], ["O", "2i", 0.1322, 0.259, 0.9567], ["O", "2i", 0.252, 0.52, 0.6476], ["O", "2i", 0.3706, 0.7601, 0.092], ["O", "2i", 0.38, 0.087, 0.6786]]}}, "notes_on_the_results": {"notes": ["DFT reaches this structure both by itself and after a learned potential has taken the relaxation's first steps. No distortion of lower symmetry was looked for, except any that an order of spins or orbitals brings, so the crystal may be unstable against one.", "The crystal's relaxation began in space group P-1 with 13 atoms in the primitive cell, and ended within 0.03 Å of the higher symmetry of space group C2/m.", "Through its 9 O, Ba shares edges with 5 Ba, 1 Cu and 4 P, and corners with 2 Ba, 2 Cu and 1 P. Through its 4 O, Cu shares edges with 2 Ba, and corners with 4 Ba and 4 P. Through its 4 O, P shares edges with 4 Ba, and corners with 1 Ba and 2 Cu.", "The relaxed crystal is itself among the listed phases, one from the Materials Project, and the Materials Project or the COD lists a sample in that entry's space group, which needn't be the relaxed crystal's.", "Without a U, the gap in r²SCAN of a compound with moments on an open d shell can be several times too narrow."]}, "run_times": {"relaxation_and_ground_state": ["The learned potential PET-MAD, first guess at the structure, which DFT may not use (13 atoms): 15 s on 4 vCPUs (AMD EPYC).", "r²SCAN single point, 2 runs (13 atoms): 12 s (60 k-points, light settings) and 21 s (48 k-points, spin-polarised) on 4 vCPUs (AMD EPYC).", "r²SCAN single point, 12 runs (spin-polarised): from 6 s (13 atoms, 64 k-points, light settings) to 36 s (26 atoms, 108 k-points) on 16 vCPUs, summing to 2.4 min.", "r²SCAN relaxation, 6 runs (spin-polarised): from 11 s (13 atoms, 36 k-points, 7 steps) to 27 s (13 atoms, 210 k-points, 2 steps) on 16 vCPUs (AMD EPYC), summing to 1.8 min.", "r²SCAN single point with band energies, 2 runs (26 atoms, 108 k-points, spin-polarised): 59 s (bands at 114 k-points) and 64 s (bands at 84 k-points) on 16 vCPUs (AMD EPYC).", "Together these used 1.7 vCPU-hours."]}}